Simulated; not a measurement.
{"formula": "Y3Cu8Zn3", "space_group": "Immm", "property": "optical response and colour of a metal", "method": {"name": "r²SCAN", "program": "dft", "known_error": "In our tests on 21 metals, its reflectance near 633 nm missed the measured one by 4 percentage points in the median, but by 19 to 28 in copper, TiN and AuAl₂, and in an earlier test by 38 in VN."}, "notes": ["The spectrum is that of independent particles, without local fields or spin–orbit coupling. The free electrons' damping isn't calculated, but taken as 0.1 eV. The transitions between bands are smeared by 0.1 eV, and their lifetimes, which would smooth peaks and dips, are left out.", "A reflectance is a flat surface's at normal incidence, and the colour is that of its mirror reflection in daylight. They and ε are means over polarisations. The film is free-standing and has that mean ε, and the sunlight is AM1.5G. The sphere is far smaller than the wavelength, and a value for a range is a mean over photon energy.", "r²SCAN puts the filled d bands of Cu too high, so any transitions from them begin too low, in a true metal by some tenths of an eV.", "The lowest plasmon is taken as the first energy at which ε₁ rises through zero with an ε₂ under 2, or under 5 if that zero is sharp. The strongest peak of energy loss can lie far higher. Over 8 eV ε₁ often grazes zero, so the plasmon can be many eV wide, and another zero could have counted. Its energy hasn't been tested against measurement."], "values": {"unscreened_plasma_energy_of_free_electrons_eV": 4.24, "least_unscreened_plasma_energy_over_polarisations_eV": 3.84, "polarisation_of_plasmon_and_onset": "along a", "lowest_plasmon_eV": 12.83, "interband_onset_eV": null, "reflectance_percent": {"450 nm": 57, "550 nm": 64, "633 nm": 69, "650 nm": 71}, "permittivity_at_633_nm": {"ε1": -12, "ε2": 14}, "interband_ε2": {"0.5 eV": 119, "0.75 eV": 70, "1 eV": 47, "1.25 eV": 33, "1.5 eV": 22, "2 eV": 13, "3 eV": 8.0, "5 eV": 4.8}, "plasmonic_quality_−ε1/ε2_at_633_nm": 0.9, "colour_CIELAB": {"L*": 84, "a*": 1, "b*": 7, "C*": 7}, "sunlight_absorbed_by_an_opaque_piece_percent": 30, "daylight_through_a_10_nm_film_percent": 31, "width_of_hyperbolic_range_eV": 0.0, "absorption_of_a_small_sphere_in_water_um2_per_um3": {"400 to 700 nm": 23, "700 to 1350 nm": 3.6}, "mean_interband_ε2_from_800_to_2500_nm": 53}, "structure": {"cell": {"a": 4.207, "b": 8.688, "c": 12.23}, "sites": [["Y", "2a", 0, 0, 0], ["Y", "4i", 0, 0, 0.2988], ["Cu", "8l", 0, 0.2818, 0.1266], ["Cu", "8l", 0, 0.3556, 0.3277], ["Zn", "2d", 0.5, 0, 0.5], ["Zn", "4h", 0, 0.2101, 0.5]], "relaxed_in": "r²SCAN", "starting_structure": "a calculated one from the Alexandria database"}, "ground_state": {"method": "r²SCAN", "program": "dft", "energy_above_hull_meV_per_atom": 34, "magnetic_order": "none"}, "notes_on_the_results": {"notes": ["The free electrons' plasma energy is 4.24 eV (4.8 along a, 4.0 along b and 3.8 along c). The plasmon is given for light polarised along a, where the crystal conducts best. With the transitions between bands, the lowest plasmon lies at 12.83 eV, where that polarisation's ε₁ rises through zero and ε₂, with the free electrons' part, is 0.78.", "For light polarised along a, the ε₂ of the transitions between bands is already over 1 at 0.3 eV, the lowest energy that is looked at, so no onset is given. A clear window, in which it stays under 1 just above the plasmon, is looked for only where the plasmon lies under 5 eV.", "At 633 nm, depending on the polarisation, it reflects 69% along a, 67% along b and 73% along c, a contrast of 6 points.", "The absorption of a small sphere of it in water has no strong, clear peak between 0.5 and 5 eV, but rises to 106 μm² per μm³ by 5 eV. The sphere's plasmon needs ε₁ near −3.5 and a small ε₂."]}, "run_times": {"this_property": ["r²SCAN single point with independent-particle optics (14 atoms, 288 k-points, 144-point k-mesh for the optics, 196 bands, k·p interpolation between the k-points): 2.5 min on 4 vCPUs (AMD EPYC)."]}}